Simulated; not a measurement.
{"formula": "Sr3CuSb2O9", "space_group": "C2/m", "property": "band gap and magnetic moments under pressure", "method": {"name": "r²SCAN, from cells of slightly less and more volume with the shape and atoms relaxed, at 0 K", "program": "dft", "known_error": "In our tests of r²SCAN on nine mostly stiff crystals without moments, the gap's dE/d ln V was on average 1.0 eV from the measured one and its dE/dP 7 meV per GPa, though a soft crystal's error per GPa can be many times that, and those tests say nothing of a magnet's slopes."}, "notes": ["The slopes leave out spin–orbit coupling, which can change them.", "The remaining notes are on the crystal's structure and ground state.", "r²SCAN can choose the wrong magnetic order, or give one to a crystal that really has none."], "caution": "Some of these results are doubtful; see the notes after them.", "structure": {"cell": {"a": 9.704, "b": 5.685, "c": 6.963, "beta": 92.55}, "sites": [["Sr", "2a", 0, 0, 0], ["Sr", "4i", 0.3362, 0, 0.346], ["Cu", "2c", 0, 0, 0.5], ["Sb", "4i", 0.326, 0, 0.8265], ["O", "2b", 0, 0.5, 0], ["O", "4e", 0.25, 0.25, 0], ["O", "4i", 0.1457, 0, 0.694], ["O", "8j", 0.1026, 0.2562, 0.3337]], "relaxed_in": "r²SCAN", "starting_structure": "a calculated one from the Alexandria database"}, "values": {"gap_slope_with_pressure_meV_per_GPa": null, "gap_slope_with_log_volume_eV": null, "least_direct_gap_slope_with_log_volume_eV": null, "log_moment_slope_with_log_volume": -0.01, "hydrostatic_bulk_modulus_GPa": 144}, "ground_state": {"method": "r²SCAN", "program": "dft", "energy_above_hull_meV_per_atom": 53, "band_gap_eV": 0.53, "band_gap_with_spin_orbit_eV": 0.52, "magnetic_order": "antiferromagnetic"}, "notes_on_the_results": {"notes": ["With 2% less and more volume (steps of 0.02 in ln V), and the shape and atoms relaxed, in the same magnetic order, the pressure changes by +3.04 and −2.73 GPa, which is a bulk modulus of 144 GPa. Each 1% of volume changes a by 0.31%, b by 0.38% and c by 0.32%, and the angles too.", "The r²SCAN gap changes by −28 meV when squeezed and by −3 meV when stretched. Those make no single slope. The squeezed side alone gives a dE/d ln V of 1.39 eV and the stretched side −0.15, and neither counts as a result.", "The least direct gap changes by −23 meV when squeezed and by −12 meV when stretched. Those make no single slope. The squeezed side alone gives a dE/d ln V of 1.16 eV and the stretched side −0.58, and neither counts as a result.", "The integral of the spin density's size, which is 0.07 μB per atom, changes by +0.02% when squeezed and by −0.03% when stretched, so d ln m/d ln V is −0.01.", "In this method a strain lowers the structure's energy, so it is mechanically unstable, and these results are for it with its symmetry kept.", "The remaining notes are on the crystal's structure and ground state.", "The crystal's relaxation began in space group P-3m1 with 15 atoms in the primitive cell, and didn't keep that symmetry.", "Against the structure on which the magnetic orders were first compared, the lowest one's relaxation strains the crystal by up to 2.5% and shifts atoms by up to 0.26 Å.", "Without a U, the gap in r²SCAN of a compound with moments on an open d shell can be several times too narrow."]}, "run_times": {"this_property": ["r²SCAN relaxation in a fixed cell, 7 runs (30 atoms, 120 k-points, spin-polarised): from 51 s (2 steps) to 1.7 min (6 steps) on 16 vCPUs (AMD EPYC), summing to 8.6 min.", "r²SCAN single point with band energies, 3 runs (30 atoms, 120 k-points, spin-polarised): from 34 s (bands at 32 k-points) to 46 s (bands at 34 k-points) on 16 vCPUs (AMD EPYC), summing to 1.9 min.", "Together these used 2.8 vCPU-hours."]}}